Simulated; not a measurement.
{"formula": "CuIn3Sn", "space_group": "C2/m", "property": "Bader charges", "method": {"name": "r²SCAN, with Bader's analysis of the density", "program": "our DFT code", "known_error": "In our tests on over 100 crystals, our DFT code's and VASP's mean charges of an element differed by 0.01 e in the median, and by about 0.3 e at most, in perchlorates, where our DFT code's match a calculation with all the electrons."}, "notes": ["Sites are numbered by element in the order of the structure's list, and are given only where an element's atoms differ by 0.05 e or more.", "A Bader charge is not an oxidation state: in a salt it's usually smaller, and in an alloy it also counts how the atoms share the space.", "Our own script averages the atoms' charges, and gives any maximum of the density on a bond between two like atoms of a non-metal or metalloid to those atoms.", "Electrons between the atoms, as in an electride, count as an atom's unless the density has a maximum there.", "The values leave out spin–orbit coupling.", "The remaining notes are on the crystal's structure and ground state.", "r²SCAN puts grey tin, the reference for Sn, about 0.1 eV per atom too far below white tin, the metal (against the real difference in Mehl et al., arXiv:2010.07168). So a metal's formation energy can be about 0.1 eV too high for each Sn atom, as our fit to measured intermetallics also finds, with a wide scatter. That changes its energy above the hull only where elemental Sn is a competing phase."], "caution": "The crystal's structure or ground state is in some doubt; see the notes after the results.", "values": {"mean_charges_e": {"Cu": -0.32, "In": 0.08, "Sn": 0.08}, "charges_of_unlike_sites_e": {"In1": 0.16, "In2": -0.01, "In3": 0.08}, "mean_basin_volumes_Å3": {"Cu": 15.4, "In": 25.4, "Sn": 25.5}}, "structure": {"cell": {"a": 21.068, "b": 3.404, "c": 6.535, "beta": 91.16}, "sites": [["Cu", "4i", 0.0543, 0, 0.4235], ["In", "4i", 0.1204, 0, 0.0721], ["In", "4i", 0.2381, 0, 0.7953], ["In", "4i", 0.347, 0, 0.5071], ["Sn", "4i", 0.4696, 0, 0.2408]], "relaxed_in": "r²SCAN", "starting_structure": "a calculated one from the Alexandria database"}, "ground_state": {"method": "r²SCAN", "program": "our DFT code", "energy_above_hull_meV_per_atom": 92, "magnetic_order": "none"}, "notes_on_the_results": {"notes": ["The remaining notes are on the crystal's structure and ground state.", "The crystal's relaxation moved far from the starting structure."]}, "run_times": {"this_property": ["Our DFT code, r²SCAN single point with Bader charges (10 atoms, 392 k-points): 14 s on 16 vCPUs (AMD EPYC)."]}}